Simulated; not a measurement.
{"formula": "BaGa(BO3)F2", "space_group": "P6_3/m", "property": "electric field gradients and quadrupole couplings", "method": {"name": "r²SCAN", "program": "dft", "known_error": "In our tests on 74 crystals, 83 quadrupole couplings of various elements lay typically 10% from the measured ones, and within 25% four times in five, though small ones can be far off."}, "notes": ["The gradients are for atoms at rest. Vzz is the tensor's principal value of largest size. A coupling is the size of eQVzz/h, for the isotope's tabulated quadrupole moment Q (Stone, IAEA, INDC(NDS)-0833, 2021).", "The remaining notes are on the crystal's structure and ground state.", "The gap in r²SCAN is typically 20 to 30% too narrow, by our tests."], "structure": {"cell": {"a": 4.894, "c": 9.577}, "sites": [["Ba", "2b", 0, 0, 0], ["Ga", "2c", "1/3", "2/3", 0.25], ["B", "2d", "2/3", "1/3", 0.25], ["O", "6h", 0.3753, 0.0651, 0.25], ["F", "4f", "1/3", "2/3", 0.0457]], "relaxed_in": "r²SCAN", "starting_structure": "a measured one from the Crystallography Open Database"}, "values": {"sites": {"Ba": {"Vzz_1e21_V_per_m2": -1.31, "asymmetry": 0.0, "isotope": "137Ba", "quadrupole_coupling_size_MHz": 7.49, "highest_NQR_line_MHz": 3.74}, "Ga": {"Vzz_1e21_V_per_m2": 5.87, "asymmetry": 0.0, "Vzz_axis": "along c (towards a neighbouring F)", "isotope": "69Ga", "quadrupole_coupling_size_MHz": 24.3, "highest_NQR_line_MHz": 12.1}, "B": {"Vzz_1e21_V_per_m2": 2.58, "asymmetry": 0.0, "isotope": "11B", "quadrupole_coupling_size_MHz": 2.53, "highest_NQR_line_MHz": 1.27}, "O": {"Vzz_1e21_V_per_m2": 7.2, "asymmetry": 0.04, "isotope": "17O", "quadrupole_coupling_size_MHz": 4.46, "highest_NQR_line_MHz": 1.34}, "F": {"Vzz_1e21_V_per_m2": 6.16, "asymmetry": 0.0}}}, "ground_state": {"method": "r²SCAN", "program": "dft", "energy_above_hull_meV_per_atom": 0, "magnetic_order": "none"}, "notes_on_the_results": {"notes": ["By Löwdin's projections, Ga's p orbital along the axis of Vzz holds 0.38 electrons, and the two across it 0.41 each on average. These counts move charge from anions to cations, so they compare only between sites with like neighbours, and to about 0.03 electron. So small an imbalance says little about the gradient."]}, "run_times": {"this_property": ["r²SCAN single point with electric field gradients (16 atoms, 256 k-points): 6 s on 4 vCPUs (AMD EPYC).", "r²SCAN single point (16 atoms, 256 k-points): 8 s on 4 vCPUs (AMD EPYC).", "Together these used 56 vCPU-seconds."]}}